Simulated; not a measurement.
{"formula": "Na5CrCl8", "space_group": "Cmmm", "property": "refractive index and optical absorption", "method": {"name": "r²SCAN+U+rVV10 by independent particles, moved to HSE06's gap, without excitons, local fields, phonons or spin–orbit coupling", "program": "dft", "known_error": "We have no test on magnets, and in our tests on 54 other crystals with direct gaps over 1.2 eV, it missed the refractive index measured below the gap by 3% on average."}, "notes": ["In a magnet one shift for all transitions is crude, and those within an ion's own shell, which colour many such crystals, are missing.", "The onsets share the error of HSE06's gap. In our tests on 44 magnetic insulators of 3d metals, HSE06 missed the measured gap, mostly an edge of absorption, by 0.7 eV on average, and was usually too wide.", "Coordinates of k are in the reciprocal axes of the conventional cell.", "The remaining notes are on the crystal's structure and ground state.", "In our tests on five chlorides and bromides, the gap in r²SCAN with a U was up to 1.5 eV too narrow.", "r²SCAN+U+rVV10 can choose the wrong magnetic order, or give one to a crystal that really has none."], "caution": "The crystal's structure or ground state is in some doubt; see the notes after the results.", "structure": {"cell": {"a": 7.763, "b": 10.914, "c": 7.816}, "sites": [["Na", "2a", 0, 0, 0], ["Na", "8m", 0.25, 0.25, 0.2427], ["Cr", "2d", 0, 0, 0.5], ["Cl", "4i", 0, 0.2505, 0], ["Cl", "4j", 0, 0.2187, 0.5], ["Cl", "8o", 0.2173, 0, 0.287]], "relaxed_in": "r²SCAN+U+rVV10 (U = 1 eV on Cr)", "starting_structure": "a calculated one, made by putting other elements into a structure from the Materials Project or the Crystallography Open Database and relaxing it with the learned potential PET-OMat"}, "values": {"refractive_index_at_long_wavelengths": 1.65, "electronic_permittivity": 2.71, "refractive_index_at_589_nm": 1.67, "refractive_index_at_589_nm_by_polarisation": {"along a": 1.67, "along b": 1.67, "along c": 1.68}, "birefringence_at_long_wavelengths": 0.011, "birefringence_at_589_nm": 0.013, "abbe_number": 32, "onset_of_direct_absorption_at_1_per_μm_eV": 4.37, "onset_above_band_gap_eV": 0.13, "onset_of_direct_absorption_at_10_per_μm_eV": 4.81, "direct_absorption_at_589_nm_per_μm": 0, "efficiency_of_an_ideal_solar_cell_0.5_μm_thick_by_direct_absorption_percent": 0.0}, "ground_state": {"method": "r²SCAN+U+rVV10", "program": "dft", "energy_above_hull_meV_per_atom": 12, "magnetic_order": "ferromagnetic", "kind_of_order_is_decided_in_this_method": false}, "notes_on_the_results": {"notes": ["Every transition is moved up by 1.25 eV, which makes the least direct gap 4.37 eV, as in HSE06. The band gap in HSE06 is 4.24 eV, and without a phonon or the flip of a spin nothing is absorbed between the two.", "The transition across r²SCAN+U+rVV10's least direct gap, at the zone-boundary point k = (0.5, 0.5, 0), is forbidden or nearly so: its Kane energy 2|p|²/m is under 0.01 eV. The first transition at that point whose mean Kane energy is 1 eV or more lies 2.38 eV higher.", "Some polarisation reaches 1 per μm at 4.37 eV, and at 4.51 eV all of them do, a spread of 0.13 eV. By axis, it is first reached at 4.37 eV along a, 4.37 eV along b and 4.45 eV along c.", "Up to 11 eV, the mean ε₂, smoothed by 0.1 eV, has peaks of 0.87 at 5.1 eV, 0.93 at 5.6 eV, 3.2 at 6.8 eV and 1.6 at 8.3 eV.", "The remaining notes are on the crystal's structure and ground state.", "The magnetic order is undecided, since the lowest states are too close to rank with confidence."]}, "run_times": {"this_property": ["HSE06 single point with band energies (14 atoms, 3×3×3 k-mesh, bands at 6 k-points, spin-polarised): 17 s on 16 vCPUs (Intel Xeon).", "r²SCAN+U+rVV10 single point with independent-particle optics (14 atoms, 128 k-points, 64-point k-mesh for the optics, 126 bands, k·p interpolation between the k-points, spin-polarised): 22 s on 16 vCPUs (AMD EPYC).", "r²SCAN+U+rVV10 single point with independent-particle optics (14 atoms, 128 k-points, 1 k-point for the optics, 33 empty bands, spin-polarised): 50 s on 16 vCPUs (Intel Xeon).", "Together these used 24 vCPU-minutes."]}}